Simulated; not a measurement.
{"formula": "RbKReF6", "space_group": "P-31c", "property": "magnetic ground state among collinear orders", "method": {"name": "r²SCAN", "program": "dft", "known_error": "On insulators without a U in our tests, it told rightly whether a magnet has a net moment or is an antiferromagnet in 124 of 135, missed measured ordered moments by 0.4 μB on average, and gave an order to 9 of 22 that really have none. Its competing phases and elements may have used any of our builds. Put on one zero, their energies agreed within 0.13 meV per atom in nine of ten, but about one magnetic run in fifty ended in another state."}, "notes": ["The moments are spins alone, and a site's is that within a sphere whose radius is about 0.4 of its atom's shortest bond. That holds only a third to three quarters of a 4d or 5d ion's spin.", "The values with spin–orbit coupling rest on a further run, with no atom moved and the spins started along c. All the others leave it out.", "With spin–orbit coupling a gap in r²SCAN is usually too narrow, so it needn't be nearer the real one than the gap without.", "The magnetic orders were compared without spin–orbit coupling, which is strong on Re, and can change which is lowest."], "caution": "Some of these results are doubtful; see the notes after them.", "structure": {"cell": {"a": 6.613, "c": 8.445}, "sites": [["Rb", "2c", "1/3", "2/3", 0.25], ["K", "2b", 0, 0, 0], ["Re", "2d", "2/3", "1/3", 0.25], ["F", "12i", 0.0922, 0.4137, 0.6211]], "relaxed_in": "r²SCAN", "starting_structure": "a calculated one from the Alexandria database"}, "values": {"magnetic_order": "ferromagnetic", "kind_of_order_is_decided_in_this_method": false, "net_moment_μB_per_formula_unit": 3.0, "magnetisation_T": 0.22, "site_moments_μB": {"Re": 1.48, "F": 0.07}, "with_spin_orbit": {"sizes_of_spin_moments_μB": {"Re": 1.45}, "net_spin_moment_μB_per_formula_unit": 2.94}, "without_it_on_the_same_k_points": {"sizes_of_spin_moments_μB": {"Re": 1.48}, "net_spin_moment_μB_per_formula_unit": 3.0}, "list_of_orders": [{"order": "parallel spins", "energy_meV_per_magnetic_atom": 0}, {"order": "spins opposed in 1/3 of the Re–Re pairs at 5.69 Å and 2/3 at 6.61 Å", "energy_meV_per_magnetic_atom": 0.1}, {"order": "spins opposed in half of the Re–Re pairs at 5.69 Å and none at 6.61 Å", "energy_meV_per_magnetic_atom": 0.1}, {"order": "spins opposed in half of the Re–Re pairs at 5.69 Å and 2/3 at 6.61 Å", "energy_meV_per_magnetic_atom": 0.1}, {"order": "spins opposed in all of the Re–Re pairs at 5.69 Å and none at 6.61 Å", "energy_meV_per_magnetic_atom": 0.2}]}, "ground_state": {"method": "r²SCAN", "program": "dft", "energy_above_hull_meV_per_atom": 45}, "notes_on_the_results": {"notes": ["By their coarse meshes of k-points, the list's energies can be several meV off.", "The lowest orders that were compared lie within 1 meV per magnetic atom of each other, so in this method the crystal would order only below about 10 K, if at all, unless other pairs of spins couple more strongly.", "The magnetic order is undecided, since the lowest states are too close to rank with confidence. One of them has opposed spins and no net moment, and the values are for another.", "This is the lowest state found from seven collinear starts. The list's distances and energies, per Re, are from rougher runs with fewer k-points, on the structure relaxed from parallel spins. The gap depends on the order: in r²SCAN and on the same k-points, another state, with opposed spins and no net moment, has a gap that is 0.06 eV wider. The list leaves out further states, from +0.2 up.", "Without a U, the gap in r²SCAN of a compound with moments on an open d shell can be several times too narrow."]}}